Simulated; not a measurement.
{"formula": "Ba3Ga2Sb4", "space_group": "C2/c", "property": "spin–orbit splittings at the band edges", "method": {"name": "r²SCAN with spin–orbit coupling", "program": "dft", "known_error": "In our tests on 11 semiconductors with no atom heavier than tellurium, r²SCAN's split-off energies were typically 5% under the measured ones (in Carrier and Wei, arXiv:cond-mat/0403409), while its gaps are usually too narrow, and its spin splittings have had only one test against measurement (Sakano et al., arXiv:1205.3005)."}, "notes": ["The bands, and so the gap, were made self-consistent with spin–orbit coupling, with no atom moved.", "The crystal has an inversion, which with time reversal keeps every level twofold, so no band's spins are split.", "Coordinates of k are in the reciprocal axes of the conventional cell.", "The remaining notes are on the crystal's structure and ground state.", "Without spin–orbit coupling, a narrow gap in r²SCAN+rVV10 of a compound of Sb, Te, Hg or Tl can be too wide as well as too narrow.", "With spin–orbit coupling a gap in r²SCAN+rVV10 is usually too narrow, so it needn't be nearer the real one than the gap without."], "caution": "Some of these results are doubtful; see the notes after them.", "values": {"r²SCAN_gap_without_the_coupling_eV": 0.58, "r²SCAN_gap_with_the_coupling_eV": 0.48, "valence_top_at": "Γ", "conduction_bottom_at": "near k = (0.42, 0, 0.04)", "valence_spin_splitting_meV": 0, "valence_spin_splitting_coefficient_α_eV_Å": 0, "conduction_spin_splitting_meV": 0, "conduction_spin_splitting_coefficient_α_eV_Å": 0}, "structure": {"cell": {"a": 14.946, "b": 11.566, "c": 7.437, "beta": 90.32}, "sites": [["Ba", "4e", 0, 0.1029, 0.25], ["Ba", "8f", 0.1244, 0.3757, 0.5369], ["Ga", "8f", 0.2038, 0.1178, 0.9278], ["Sb", "8f", 0.1209, 0.321, 0.0238], ["Sb", "8f", 0.1577, 0.0838, 0.5837]], "relaxed_in": "r²SCAN+rVV10", "starting_structure": "a calculated one from the Alexandria database"}, "ground_state": {"method": "r²SCAN+rVV10", "program": "dft", "energy_above_hull_meV_per_atom": 46, "magnetic_order": "none"}, "notes_on_the_results": {"notes": ["Without the coupling, the valence edge at Γ has three levels within 452 meV. With it, the second pair of levels there lies 319 meV lower than the first, and the third 868 meV lower. The closest fit to one threefold level has a split-off energy of 635 meV. That doesn't count as a value, since levels so far apart may be unrelated, and fit by chance.", "Without the coupling, the conduction edge isn't a threefold level that lies clear of the other bands, so it gets no split-off energy."]}, "run_times": {"this_property": ["r²SCAN single point (18 atoms, 16 k-points): 18 s on 4 vCPUs (AMD EPYC).", "r²SCAN single point (18 atoms, 72 k-points): 10 s on 16 vCPUs (AMD EPYC).", "r²SCAN single point with band energies, 4 runs (18 atoms, 48 k-points): from 15 s (bands at 30 k-points) to 27 s (bands at 50 k-points) on 16 vCPUs (AMD EPYC), summing to 89 s.", "r²SCAN+SOC single point with band energies (18 atoms, 24 k-points, with a search for the band edges over many further k-points): 31 s on 16 vCPUs (AMD EPYC).", "Together these used 36 vCPU-minutes."]}}